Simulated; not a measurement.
{"formula": "PuPd2Au4", "space_group": "I4/mmm", "property": "orbital make-up of the electronic states", "method": {"name": "r²SCAN, with Löwdin's projections of the states", "program": "our DFT code", "known_error": "In our tests on 61 crystals, our DFT code and VASP agreed within 0.05 eV on a centre and 1 point on a share nine times in ten, but another choice of orbitals often changes a share by 10 to 60% of itself, and typically moves a centre by 0.1 eV, or by 0.3 for an early metal's d and 0.7 for a metal's p."}, "notes": ["Our DFT code projects the states on free atoms' orbitals, made orthogonal by Löwdin's method, and our own script averages over energy, so counts and shares are approximate.", "A shell's centre is the mean energy of the middle 80% of its filled states, over all its element's atoms, and its marks are the means around their 10% and 90% points. Its count includes its share of the bonds, so a formally empty shell has one too.", "Energies are from the Fermi level, and states are counted down to −12 eV, or −17 for Pu 6d. A shell may have gaps between its marks, so its centre is a mean and needn't be a level. Weight in a distant band can pull a mark far out, and the centre too.", "In reality the 5f states of Pu are much changed by spin–orbit coupling and by correlation, which are left out, so their figures are only a rough guide.", "Densities of states are of both spins, and are converged to about 5%, except beside narrow peaks and in dips. Those at the Fermi level are averaged over about 0.1 eV, so beside a steep edge they take in its tail.", "The rest of the states lies in shells that aren't named, such as most elements' outer s, or in no orbital, as between the atoms. Most metals' empty p shells aren't projected on, so their neighbours' counts and shares take in part of that weight.", "The d shell of Pu is wide enough to take in part of the neighbours' states, so its weight in the filled states and at the Fermi level can be too high.", "These states are calculated without spin–orbit coupling, which would split Au 5d.", "The remaining notes are on the crystal's structure and ground state.", "A partly filled 5f shell has several states in r²SCAN, and a calculation can end in one that is up to 0.1 eV per atom above the lowest, with another gap and another ranking of the magnetic orders. In our tests, r²SCAN's volumes for metals with moments on plutonium ran from 6% too small to 10% too large.", "The ground state's moments on plutonium are the spins alone, without the orbital moments that spin–orbit coupling brings. The real moments on plutonium, and their order, may be quite different, and in many such metals they vanish.", "DFT can miss strong correlation in the 5f bands of plutonium, so the real states at the Fermi level may be quite different.", "r²SCAN can give a metal moments that are too large, or that the real one lacks, and can choose the wrong order."], "values": {"filled_shells": {"Pu 6d": {"electrons_per_atom": 2.4, "centre_eV": -3.85, "lower_mark_eV": -6.5, "upper_mark_eV": -0.7}, "Pu 5f": {"electrons_per_atom": 5.4, "centre_eV": -1.2, "lower_mark_eV": -2.3, "upper_mark_eV": -0.6}, "Pd 4d": {"electrons_per_atom": 9.4, "centre_eV": -2.44, "lower_mark_eV": -5.0, "upper_mark_eV": -1.0}, "Au 5d": {"electrons_per_atom": 9.7, "centre_eV": -4.7, "lower_mark_eV": -6.1, "upper_mark_eV": -2.5}}, "states_at_the_fermi_level_per_eV_per_atom": 0.67, "mean_states_per_eV_per_atom_in_ranges_from_the_fermi_level": {"−1.5 to 0 eV": 1.01, "−0.3 to 0 eV": 0.33, "0 to 0.3 eV": 1.08, "0 to 1.5 eV": 0.59}, "shares_at_the_fermi_level_percent": {"Pu 5f": 60, "Pu 6d": 10, "Pd 4d": 10, "Au 5d": 6, "the rest": 14}, "states_at_the_fermi_level_per_eV_per_atom_of_its_element": {"Pu 6d": 0.49, "Pu 5f": 2.81, "Pd 4d": 0.24, "Au 5d": 0.068}}, "structure": {"cell": {"a": 6.985, "c": 5.394}, "sites": [["Pu", "2a", 0, 0, 0], ["Pd", "4d", 0, 0.5, 0.25], ["Au", "8h", 0.3022, 0.3022, 0]], "relaxed_in": "r²SCAN", "starting_structure": "a calculated one from the Alexandria database"}, "ground_state": {"method": "r²SCAN", "program": "our DFT code", "energy_above_hull_meV_per_atom": 0, "magnetic_order": "antiferromagnetic"}, "notes_on_the_results": {"notes": ["Within 1.5 eV of the Fermi level the density of states, per eV and atom and averaged over about 0.1 eV, is highest (1.99) at −0.95 eV. Within 1.5 eV of the Fermi level it is lowest (0.25) at −0.25 eV."]}, "run_times": {"this_property": ["Our DFT code, r²SCAN single point with density of states (28 atoms, 100 k-points, 600-point k-mesh for the density of states, spin-polarised): 6.5 min on 16 vCPUs (Intel Xeon)."]}}